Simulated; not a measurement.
{"formula": "CsGaTe2", "space_group": "C2/c", "property": "Bader charges", "method": {"name": "r²SCAN+rVV10, with Bader's analysis of the density", "program": "our DFT code", "known_error": "In our tests on over 100 crystals, our DFT code's and VASP's mean charges of an element differed by 0.01 e in the median, and by about 0.3 e at most, in perchlorates, where our DFT code's match a calculation with all the electrons."}, "notes": ["Sites are numbered by element in the order of the structure's list, and are given only where an element's atoms differ by 0.05 e or more.", "A Bader charge is not an oxidation state: in a salt it's usually smaller, and in an alloy it also counts how the atoms share the space.", "Our own script averages the atoms' charges, and gives any maximum of the density on a bond between two like atoms of a non-metal or metalloid to those atoms.", "The values leave out spin–orbit coupling.", "The remaining notes are on the crystal's structure and ground state.", "The gap in r²SCAN+rVV10 is typically 20 to 30% too narrow, by our tests.", "With spin–orbit coupling a gap in r²SCAN+rVV10 is usually too narrow, so it needn't be nearer the real one than the gap without."], "caution": "The crystal's structure or ground state is in some doubt; see the notes after the results.", "structure": {"cell": {"a": 11.857, "b": 11.857, "c": 17.959, "beta": 99.49}, "sites": [["Cs", "8f", 0.0375, 0.1872, 0.4001], ["Cs", "8f", 0.2143, 0.4374, 0.1067], ["Ga", "8f", 0.1038, 0.1887, 0.6703], ["Ga", "8f", 0.1438, 0.4365, 0.8291], ["Te", "4e", 0, 0.4259, 0.25], ["Te", "4e", 0, 0.9485, 0.25], ["Te", "8f", 0.0433, 0.313, 0.9213], ["Te", "8f", 0.2077, 0.0622, 0.5802], ["Te", "8f", 0.2388, 0.1875, 0.2503]], "relaxed_in": "r²SCAN+rVV10", "starting_structure": "a measured one from the Crystallography Open Database"}, "values": {"mean_charges_e": {"Cs": 0.78, "Ga": 0.71, "Te": -0.75}, "charges_of_unlike_sites_e": {"Te1": -0.71, "Te2": -0.71, "Te3": -0.78, "Te4": -0.8, "Te5": -0.71}, "mean_basin_volumes_Å3": {"Cs": 40.3, "Ga": 17.7, "Te": 48.7}}, "ground_state": {"method": "r²SCAN+rVV10", "program": "our DFT code", "energy_above_hull_meV_per_atom": 0, "magnetic_order": "none"}, "notes_on_the_results": {"notes": ["The remaining notes are on the crystal's structure and ground state.", "Only estimates put some other structures of this formula higher, so one may still be lower. They rest partly on a stored DFT result in our DFT code's r²SCAN, shifted by a fit to the scale of our DFT code's r²SCAN+rVV10, and partly on a structure that a learned potential relaxed, and DFT didn't.", "The ground state's band edges weren't searched for again with spin–orbit coupling, so its gap with that may be too wide."]}, "run_times": {"this_property": ["Our DFT code, r²SCAN+rVV10 single point with Bader charges (32 atoms, 48 k-points): 48 s on 16 vCPUs (AMD EPYC)."]}}